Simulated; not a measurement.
{"formula": "Mg2MnIn3S8", "space_group": "C2/m", "property": "dielectric response", "method": {"name": "PBEsol+U (U = 3.9 eV on Mn) perturbation theory, at 0 K", "program": "dft", "known_error": "In our tests of PBEsol on magnetic insulators, nearly all with a U, the electronic permittivity was typically 17% above the measured one (17 crystals, whose mean errors ran from 5 to 40%), and the static one typically 15% off, mostly too high, and at worst by about 43% (19, many measured at room temperature)."}, "notes": ["HSE06, or a U, can also open a gap in a crystal that is really a metal, and an insulator's response then doesn't apply to it.", "The remaining notes are on the crystal's structure and ground state.", "r²SCAN can give a metal moments that are too large, or that the real one lacks, and can choose the wrong order."], "caution": "Some of these results are doubtful; see the notes after them.", "structure": {"cell": {"a": 13.19, "b": 7.498, "c": 7.427, "beta": 123.8}, "sites": [["Mg", "4i", 0.3783, 0, 0.6306], ["Mn", "2a", 0, 0, 0], ["In", "2c", 0, 0, 0.5], ["In", "4e", 0.25, 0.25, 0], ["S", "4i", 0.2381, 0, 0.7475], ["S", "4i", 0.2465, 0, 0.2358], ["S", "8j", 0.0073, 0.2274, 0.776]], "relaxed_in": "r²SCAN", "starting_structure": "a calculated one from the Materials Project"}, "values": {"static_permittivity": null, "electronic_permittivity": null, "ionic_permittivity": null, "refractive_index": null, "principal_refractive_indices": null, "birefringence": null, "reflectance_below_the_gap": null, "electronic_polarisability_Å3_per_formula_unit": null, "static_permittivity_tensor": null, "electronic_permittivity_tensor": null, "born_charges_e": null, "infrared_active_frequencies_cm-1": null, "permittivity_that_each_adds": null, "other_optical_frequencies_cm-1": null, "highest_polar_longitudinal_frequency_cm-1": null}, "ground_state": {"method": "r²SCAN", "program": "dft", "energy_above_hull_meV_per_atom": 32, "magnetic_order": "ferromagnetic"}, "notes_on_the_results": {"notes": ["No permittivity is given. In r²SCAN the gap is under 0.3 eV, so the crystal was relaxed again in PBEsol+U, with a U of 3.9 eV on Mn. These results are for that crystal, and the structure that is given is the one from which it began. The new cell is 0.8% smaller, with the space group R-3m. Any axes, sites and symmetries in these results are that group's. In PBEsol+U the crystal has no gap, so it screens a steady field completely.", "The crystal has no gap in r²SCAN, and a separate run found one of 0.54 eV in HSE06.", "The remaining notes are on the crystal's structure and ground state.", "The crystal's relaxation began in space group R-3m with 14 atoms in the primitive cell, and didn't keep that symmetry.", "The ground state's bands, in r²SCAN, touch or overlap only slightly, and that functional can close a real gap."]}, "run_times": {"this_property": ["r²SCAN+U single point, 3 runs (28 atoms, spin-polarised): from 20 s (18 k-points) to 1.9 min (160 k-points) on 16 vCPUs (Intel Xeon), summing to 2.5 min.", "r²SCAN+U search for the lowest filling of the orbitals (28 atoms, 4 k-points, spin-polarised, light settings): 36 s on 4 vCPUs (Intel Xeon).", "r²SCAN+U relaxation (28 atoms, 64 k-points, spin-polarised, 5 steps): 66 s on 16 vCPUs (Intel Xeon).", "PBEsol+U single point, 2 runs (28 atoms, 18 k-points, spin-polarised): 34 to 76 s each on 4 vCPUs (Intel Xeon).", "PBEsol+U single point, 2 runs (spin-polarised): 15 s (14 atoms, 300 k-points) and 1.7 min (28 atoms, 160 k-points) on 16 vCPUs (Intel Xeon).", "PBEsol+U search for the lowest filling of the orbitals (28 atoms, 4 k-points, spin-polarised, light settings): 69 s on 4 vCPUs (Intel Xeon).", "PBEsol+U relaxation (28 atoms, 64 k-points, spin-polarised, 7 steps): 70 s on 16 vCPUs (Intel Xeon).", "PBEsol+U single point with band energies, 2 runs (14 atoms, 300 k-points, spin-polarised): 42 s (bands at 5 k-points) and 44 s (bands at 226 k-points) on 16 vCPUs (Intel Xeon).", "Together these used 2.4 vCPU-hours."]}}